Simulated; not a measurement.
{"formula": "Eu2ScNbO7", "space_group": "Imma", "property": "effective masses", "method": {"name": "r²SCAN without spin–orbit coupling or phonons, as the bare bands' conductivity masses, averaged over each edge's carriers at 300 K", "program": "The DFT code and BoltzTraP2 26.3.1"}, "notes": ["A carrier's mass is the harmonic mean over directions.", "The distance to the next band is the least at one k-point, among the states within 0.1 eV of the edge.", "A density-of-states mass is that of one band with both spins which would hold as many carriers.", "Spin–orbit coupling on its heavy atoms can change the masses markedly.", "The moments are held in their order, which a real crystal may have lost at 300 K. Another order, even of nearly the same energy, can halve or double a heavy mass.", "Values are capped at 50 mₑ. A heavier mass is only rough, and the interpolation's noise can make it far too light.", "Coordinates of k are in the reciprocal axes of the conventional cell.", "The remaining notes are on the crystal's structure and ground state.", "r²SCAN puts Eu's filled 4f levels too high, which narrows the gap of a compound of divalent Eu or closes it, and its volume can be 5% too small. It also binds trivalent Eu too weakly, by about 0.6 eV for each Eu atom beyond its usual error, in our test against measurement.", "Beside the open 4f shell of trivalent Ce, Eu or Yb, the gap in r²SCAN usually opens at the 4f levels, and was 4 to 8 times too narrow in our tests on five oxides.", "r²SCAN can choose the wrong magnetic order, or give one to a crystal that really has none."], "caution": "Some of these results are doubtful; see the notes after them.", "values": {"electron_mass_mₑ": 22, "electron_masses_by_direction_mₑ": {"along a": 17, "along b": 17, "along c": "over 50"}, "electron_density_of_states_mass_mₑ": 9.8, "effective_density_of_conduction_states_at_300_K_per_cm3": 7.8e+20, "conduction_bottom_at": "Γ", "distance_to_the_next_conduction_band_of_its_spin_eV": 0.0, "distance_to_the_conduction_bottom_of_the_other_spin_eV": 2.71, "hole_mass_mₑ": 2.1, "hole_masses_by_direction_mₑ": {"along b": 1.4, "along a": 2.8, "along c": 2.8}, "hole_density_of_states_mass_mₑ": 1.2, "effective_density_of_valence_states_at_300_K_per_cm3": 3.3e+19, "valence_top_at": "Γ", "distance_to_the_next_valence_band_of_its_spin_eV": 0.06, "distance_to_the_valence_top_of_the_other_spin_eV": 0.43}, "structure": {"cell": {"a": 7.321, "b": 7.473, "c": 10.441}, "sites": [["Eu", "4a", 0, 0, 0], ["Eu", "4c", 0.25, 0.25, 0.25], ["Sc", "4d", 0.25, 0.25, 0.75], ["Nb", "4b", 0, 0, 0.5], ["O", "4e", 0, 0.25, 0.1295], ["O", "4e", 0, 0.25, 0.4325], ["O", "4e", 0, 0.25, 0.8487], ["O", "16j", 0.199, 0.0338, 0.625]], "relaxed_in": "r²SCAN", "starting_structure": "a calculated one from the Alexandria database"}, "ground_state": {"method": "r²SCAN", "program": "dft", "energy_above_hull_meV_per_atom": 7, "magnetic_order": "ferromagnetic"}, "notes_on_the_results": {"notes": ["Electrons, whose edge lies at Γ: 17.1 mₑ along a, 17.3 along b and 57 along c, with a harmonic mean of 22.4. Their density-of-states mass, that of one band with both spins which would hold as many carriers as all their valleys do, is 9.85 mₑ. At the edge's own wavevector, the next band of its spin lies 0.30 eV higher. Among the states within 0.1 eV of the edge, that vertical distance falls to zero. The other spin's edge lies about 2.71 eV higher.", "HSE06 puts the valence top at zone-boundary point k = (0, 0, 1), so the holes' masses may differ from these.", "The gap of these bands, 0.20 eV, is well under HSE06's, 2.61, so their edges may be other states than the real ones, or have other shapes.", "The remaining notes are on the crystal's structure and ground state.", "Its Eu has a moment of about 6 μB, which marks it as trivalent, or nearly so. The real trivalent ion has no moment in its ground state, since its orbital moment, which is left out here, cancels its spin. r²SCAN also puts its one empty majority-spin 4f level at or just above the Fermi level, which closes any real gap or makes it far too narrow."], "on_the_method": {"known_error": "We have no test on magnets or on bands as narrow as its electrons', whose masses depend strongly on the functional, and whose real carriers often hop as small polarons."}}, "run_times": {"this_property": ["r²SCAN single point with band energies, 7 runs (22 atoms, 160 k-points, spin-polarised): from 32 s (bands at 38 k-points) to 2.3 min (bands at 160 k-points) on 16 vCPUs (Intel Xeon), summing to 8.8 min.", "BoltzTraP2, band interpolation and Boltzmann transport (22 atoms, 10 bands, 278 irreducible k-points): 6 s on 4 vCPUs (AMD EPYC).", "Together these used 2.4 vCPU-hours."]}}